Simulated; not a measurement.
{"material": "amorphous Si₇₂H₂₈ at 2.238 g/cm³", "family": "covalent amorphous films", "design": {"base": "Si", "second": "H", "second_percent": 28, "third": null, "third_percent": 0, "fourth": null, "fourth_percent": 0, "packing": 102}, "nominal_atomic_percent": {"H": 28.0, "Si": 72.0}, "method": "Learned potentials (NEPs) cooled 6 melts of about 122 atoms (starting temperature 1700 to 2000 K) at 16 to 290 K/ps, at the design's density. Of several coolings of each, the amorphous one of lowest energy was annealed by the learned potential PET-MAD. The amorphous ones were 6 from NEP89. r²SCAN+rVV10 then relaxed each glass's atoms at 0 K. Springs hindered gas molecules from forming while it was hot, and where there is Si they also hinder any O from bonding to C or H. The density is an input. So fast a quench leaves far more dangling bonds than a real film has, and the composition may really crystallise or unmix. VASP then calculated the cells in r²SCAN+rVV10 at one k-point, without spin. A cell counts as relaxed if no force is over 0.15 eV/Å. A learned potential proposes how the ions follow a strain or a field, and directions in which it slides are pinned. That can leave one cell's modulus a fifth too high. The moduli are Voigt's averages, an upper bound. Neighbours are counted within 0.4 Å of the sum of their covalent radii but not across four-membered rings, and their means are over the atoms other than hydrogen. The mean bond length averages each kind of bond's median, and leaves out bonds to hydrogen. The formation energy is from the elements' crystals and molecules, whose runs had their own cutoff and k-meshes, with no correction. The electrons' responses are plain r²SCAN's. The spectrum is of independent electrons on a finer mesh, with the empty bands raised by HSE06's shift. The index is at 633 nm, from ε∞ in a finite field, with that spectrum's dispersion. A defect's absorption can pull a cell's index below √ε∞.", "check_against_measurements": {"summary": "Against measurements on deposited films, at their measured densities, this method's mean error, and its root-mean-square error in a change, were: Young's modulus 15% high and 31% (9 cases, and 4 with no value); index 31% high and 76% (10 cases, and 7 with no value); dielectric constant κ 4% low and 23% (13 cases, and 1 with no value). Over amorphous materials of all sorts, they were 1% high and 2% for 50 bond lengths, and 1% high and 13% for 53 coordination numbers. The index did no better than predicting no change. No formation energy or thermal conductivity was compared.", "properties": {"Young's modulus": {"bar": "missed, with an error in a change of 31%, against a bar of 22% and 143% for predicting no change", "least_change_taken_as_resolved": "37%"}, "dielectric constant κ": {"bar": "missed, with an error in a change of 23%, against a bar of 15% and 40% for predicting no change", "least_change_taken_as_resolved": "27%"}, "mean bond length": {"bar": "missed, with an error in a change of 2.7% among films, against a bar of 2% and 22% for predicting no change", "least_change_taken_as_resolved": "4%"}, "mean coordination number": {"bar": "missed, with an error in a change of 13% (15% among films), against a bar of 10% and 69% for predicting no change", "least_change_taken_as_resolved": "17%"}}, "failed": {"refractive index": "an error in a change of 76%, against a bar of 3.5% and 18% for predicting no change"}}, "caution": "Some of these results are doubtful; see the notes after them.", "density_g_per_cm3": {"mean": 2.238, "standard_error": 0.0, "cells": 6}, "youngs_modulus_gpa": {"mean": 90.99, "standard_error": 1.584, "cells": 6}, "refractive_index": {"mean": 3.846, "standard_error": 0.033, "cells": 3}, "static_dielectric_constant": {"mean": 14.243, "standard_error": 1.317, "cells": 3}, "mean_coordination": {"mean": 4.01, "standard_error": 0.005, "cells": 6}, "mean_bond_length_angstrom": {"mean": 2.319, "standard_error": 0.002, "cells": 6}, "formation_energy_ev_per_atom": {"mean": 0.228, "standard_error": 0.006, "cells": 6}, "pressure_gpa": {"mean": 5.301, "standard_error": 0.296, "cells": 6}, "reuss_lower_bound_on_youngs_modulus_gpa": 88.123, "neighbours": {"H": {"Si": {"number": 1.015, "median_distance_angstrom": 1.487}}, "Si": {"H": {"number": 0.394, "median_distance_angstrom": 1.487}, "Si": {"number": 3.615, "median_distance_angstrom": 2.319}}}, "notes_on_the_results": {"remarks": ["Cell 4 gave no response to a field. Its ε∞ was very uneven or far too large, as a level in the gap can make it, and is left out.", "Cell 1's response to a field is kept, but is doubtful. Its gap in r²SCAN is under 0.25 eV on the spectrum's finer mesh, and defect levels often inflate such a cell's ε∞, which here is 14.6.", "Where a cell's gap on that mesh is over 0.25 eV, ε∞ is 11.2, 11.7.", "HSE06's highest filled and lowest empty levels at Γ, which may be a defect's, lie 0.70, 0.86, 0.80, 0.76 eV apart in the cells. It puts the six levels on each side of the gap 0.38 eV further apart, on average, than r²SCAN does.", "The cells' own indices are 3.912, 3.830, 3.799.", "These cells' mean spectrum absorbs at the index's wavelength (α is about 100,000 cm⁻¹), so that figure is the real part."]}, "run_times": ["melt and quenches on learned NEPs in LAMMPS, and an anneal on PET-MAD-S 1.6, 6 runs (121 to 122 atoms): 10,689 to 10,992 s each on 4 vCPUs (AMD EPYC).", "r²SCAN+rVV10 relaxation in VASP, 6 runs (121 to 122 atoms): 195 to 485 s each on 16 vCPUs (AMD EPYC).", "r²SCAN response to a field in VASP, 4 runs (121 to 122 atoms): 528 to 1,389 s each on 16 vCPUs (AMD EPYC, Intel Xeon).", "r²SCAN+rVV10 force constants in VASP, 4 runs (121 to 122 atoms): 376 to 593 s each on 16 vCPUs (AMD EPYC, Intel Xeon).", "r²SCAN+rVV10 elastic constants in VASP, 6 runs (121 to 122 atoms): 534 to 770 s each on 16 vCPUs (AMD EPYC, Intel Xeon).", "HSE06 levels in VASP, 4 runs (121 to 122 atoms): 48 to 82 s each on 16 vCPUs (AMD EPYC, Intel Xeon).", "r²SCAN optical spectrum in VASP, 4 runs (121 to 122 atoms): 264 to 502 s each on 16 vCPUs (AMD EPYC)."]}